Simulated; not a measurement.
{"formula": "Na2CrO4", "space_group": "Cmcm", "property": "orbital make-up of the electronic states", "method": {"name": "r²SCAN, with Löwdin's projections of the states", "program": "our DFT code", "known_error": "In our tests on 61 crystals, our DFT code and VASP agreed within 0.05 eV on a centre and 1 point on a share nine times in ten, but another choice of orbitals often changes a share by 10 to 60% of itself, and typically moves a centre by 0.1 eV, or by 0.3 for an early metal's d and 0.7 for a metal's p."}, "notes": ["Our DFT code projects the states on free atoms' orbitals, made orthogonal by Löwdin's method, and our own script averages over energy, so counts and shares are approximate.", "A shell's centre is the mean energy of the middle 80% of its filled states, over all its element's atoms, and its marks are the means around their 10% and 90% points. Its count includes its share of the bonds, so a formally empty shell has one too.", "What a shell has below the lowest energy that is counted, as in the 2s bands of N, O and F, is left out, so its count can be short.", "Energies are from the valence-band top, and states are counted down to −12 eV. A shell may have gaps between its marks, so its centre is a mean and needn't be a level. Weight in a distant band can pull a mark far out, and the centre too.", "The shares of the highest filled and the lowest empty state are means over any states that are degenerate with them. Those within 0.3 eV can differ, since a flatter band nearby can outweigh that state.", "The rest of the states lies in shells that aren't named, such as most elements' outer s, or in no orbital, as between the atoms. Most metals' empty p shells aren't projected on, so their neighbours' counts and shares take in part of that weight.", "The remaining notes are on the crystal's structure and ground state.", "In a chromate or an alkali metal's vanadate, the gap in r²SCAN can be too wide, as four were by 15 to 23% in our tests."], "values": {"filled_shells": {"Cr 3d": {"electrons_per_atom": 3.9, "centre_eV": -3.49, "lower_mark_eV": -3.9, "upper_mark_eV": -3.1}, "O 2p": {"electrons_per_atom": 4.8, "centre_eV": -1.84, "lower_mark_eV": -3.7, "upper_mark_eV": -0.3}}, "shares_within_0.3_eV_of_the_valence_band_top_percent": {"O 2p": 99, "the rest": 1}, "shares_within_0.3_eV_of_the_conduction_band_bottom_percent": {"Cr 3d": 54, "O 2p": 39, "the rest": 8}, "shares_of_the_highest_filled_state_percent": {"O 2p": 99, "Cr 3d": 1, "the rest": 1}, "shares_of_the_lowest_empty_state_percent": {"Cr 3d": 53, "O 2p": 38, "the rest": 9}}, "structure": {"cell": {"a": 5.839, "b": 9.152, "c": 7.085}, "sites": [["Na", "4a", 0, 0, 0], ["Na", "4c", 0, 0.3139, 0.25], ["Cr", "4c", 0, 0.6458, 0.25], ["O", "8f", 0, 0.2506, 0.5629], ["O", "8g", 0.2297, 0.5405, 0.25]], "relaxed_in": "r²SCAN", "starting_structure": "a measured one from the Crystallography Open Database"}, "ground_state": {"method": "r²SCAN", "program": "our DFT code", "energy_above_hull_meV_per_atom": 0, "magnetic_order": "none"}, "run_times": {"this_property": ["Our DFT code, r²SCAN single point with density of states (14 atoms, 100 k-points, 968-point k-mesh for the density of states): 13 s on 16 vCPUs (AMD EPYC)."]}}